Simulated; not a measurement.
{"series": "Splitting the dimer of In(OH)Z2, in the gas", "what_changes": "the ligand Z", "about": "These values are gathered from the members' own records, and the series may have further members that aren't given here. A pair of members is compared in the methods that have both. The methods disagree on it if two put it in opposite orders, each by more than any stated margin, and it's otherwise too close to tell if one is within that margin. Signs are counted likewise. A percentage is null where the mean size is within the margin. Agreement between methods doesn't show that they're right.", "quantities": [{"quantity": "the reaction's enthalpy at 298 K, in kJ/mol", "methods_and_checks": ["Single points, in Gaussian bases, on PBE0-D3(BJ) structures, with shared vibrational and spin–orbit terms. CCSD(T) is in a triple-zeta basis, with MP2's correction to quadruple zeta. A member may never have been made. The check that follows covers only the members that are marked as within it. On 20 measured enthalpies of splitting dimers (halides of Li, Na, K, Al, Ga, In, Sn and Fe, and Al2Me6), ωB97M-V is off by a mean of 5 kJ/mol (3.1%), and passes the marks that were set beforehand."], "members": [{"member": "InH2(OH) (Z = H)", "note": "The dimer is bridged by 2 OH.", "ωB97M-V": 202.4, "PBE0-D3(BJ)": 193.6, "r²SCAN-D4": 203.1, "ωB97M(2)": 203.5, "CCSD(T)": 203.5}, {"member": "InMe2(OH) (Z = Me)", "note": "The dimer is bridged by 2 OH.", "ωB97M-V": 201.6, "PBE0-D3(BJ)": 192.0, "r²SCAN-D4": 201.0, "ωB97M(2)": 201.7, "CCSD(T)": 203.4}, {"member": "InCl2(OH) (Z = Cl)", "note": "The dimer is bridged by 2 OH.", "ωB97M-V": 222.8, "PBE0-D3(BJ)": 211.9, "r²SCAN-D4": 219.3, "ωB97M(2)": 223.8, "CCSD(T)": 223.8}], "agreement": {"margin": 4.0, "all methods": {"on_each_member's_sign": {"agree": 3, "disagree": 0}, "on_each_pair's_order": {"agree": 2, "disagree": 0, "too_close_to_tell": 1}}, "PBE0-D3(BJ) against ωB97M-V": {"on_each_member's_sign": {"agree": 3, "disagree": 0}, "on_each_pair's_order": {"agree": 2, "disagree": 0, "too_close_to_tell": 1}, "mean_difference": -9.77, "mean_absolute_difference_as_percent_of_the_mean_size": 4.7, "mean_absolute_difference_in_changes_between_members_as_percent_of_their_mean_size": 9.9}, "r²SCAN-D4 against ωB97M-V": {"on_each_member's_sign": {"agree": 3, "disagree": 0}, "on_each_pair's_order": {"agree": 2, "disagree": 0, "too_close_to_tell": 1}, "mean_difference": -1.13, "mean_absolute_difference_as_percent_of_the_mean_size": 0.8, "mean_absolute_difference_in_changes_between_members_as_percent_of_their_mean_size": 19.8}, "ωB97M(2) against ωB97M-V": {"on_each_member's_sign": {"agree": 3, "disagree": 0}, "on_each_pair's_order": {"agree": 2, "disagree": 0, "too_close_to_tell": 1}, "mean_difference": 0.733, "mean_absolute_difference_as_percent_of_the_mean_size": 0.4, "mean_absolute_difference_in_changes_between_members_as_percent_of_their_mean_size": 4.7}, "CCSD(T) against ωB97M-V": {"on_each_member's_sign": {"agree": 3, "disagree": 0}, "on_each_pair's_order": {"agree": 2, "disagree": 0, "too_close_to_tell": 1}, "mean_difference": 1.3, "mean_absolute_difference_as_percent_of_the_mean_size": 0.6, "mean_absolute_difference_in_changes_between_members_as_percent_of_their_mean_size": 3.8}}}]}